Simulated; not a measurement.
{"property": "migration barrier, by several methods", "host": "YF3", "host_structure": "orthorhombic", "defect": "interstitial Cu", "charge": 1, "unpaired_electrons": 0, "definition": "The highest point of the lowest path that was found on which the guest can travel without end in at least one direction, counted from the defect's lowest form (a form is a relaxed local minimum), at a fixed charge and spin. As for diffusion in equilibrium, the path needn't pass through that form, though a guest that starts there has to get out of it first. The guest may take a host atom's site while that atom stays beside it (within 3.3 Å for the lowest form, unless the path has a lower one, and about 4.6 Å on the way, or 0.3 Å more in the larger cell). It leaves out the energy to form the defect, and any trapping at others. That path is r²SCAN's, for travel along [0 1 0]. A rough first look in r²SCAN tried the charges +2, +1 and 0. This one was taken as the lowest of those over part of the gap. It needn't be the stable one at a given Fermi level.", "in_every_method": "The structures are r²SCAN's, in fixed supercells on the host's r²SCAN lattice, and the other methods' values are at those. A method shares the doubts of those that it builds on. There is no zero-point, thermal or spin–orbit term, and the two functionals have no added dispersion term. The values are for supercells with no spin polarisation, and a state with opposite moments on two parts of the defect can be lower. A charged cell has a uniform background, and no correction, which would nearly cancel in a barrier.", "check_against_measurements": "Only the two functionals were set against measurements of anything like this defect. The search can miss a lower form or path, which no later method would mend, and a measured barrier can include trapping or be along a harder direction.", "methods": [{"method": "r²SCAN", "program": "dft", "how": "Plane-wave PAW DFT, on the host's r²SCAN lattice, with the supercell fixed and all atoms free. Forms were relaxed from many starts and joined by climbing-image elastic bands, in r²SCAN at 420 eV, in 64 sites with one mean-value k-point. The search then went on from its low forms and hops in 256 sites with the Γ point. In all it took 61 relaxations and 19 bands in r²SCAN. r²SCAN's barrier is from single points on the deciding structures, at 520 eV with one mean-value k-point. Those runs were made earlier, and aren't among the times below.", "known_error": "It missed 10 loosely measured barriers of interstitials, most in nitrides, by 0.43 eV on average (at worst 1.15 too low).", "barrier_eV": 0.71}, {"method": "HSE06", "program": "dft", "how": "r²SCAN's value, plus the change from r²SCAN to HSE06 in self-consistent single points, in 64 sites at 520 eV with one mean-value k-point.", "known_error": "With its own structures it did about as well as r²SCAN on those.", "barrier_eV": 0.71}, {"method": "RPA+ on r²SCAN's orbitals", "program": "dft", "how": "r²SCAN's value, plus the change from r²SCAN to exact exchange with random-phase correlation and a local short-range correction, evaluated once on r²SCAN's orbitals. That is for the whole cell of 64 sites at 500 eV, without the cores' correlation, at the one k-point (½, ½, 0).", "known_error": "It wasn't checked on this sort of defect, and was no nearer than r²SCAN to other guests' measured barriers. Another k-point moved its change by up to 0.24 eV in a test with a small gap, and by 0.03 or less in four others.", "barrier_eV": 0.72, "each_run_with_its_scf": ["8.5 minutes on 32 vCPUs, with 14 GiB", "8.9 minutes on 32 vCPUs, with 14 GiB"]}, {"method": "RPA+ on HSE06's orbitals", "program": "dft", "how": "HSE06's value, plus the change from HSE06 to exact exchange with random-phase correlation and a local short-range correction, evaluated once on HSE06's orbitals. That is for the whole cell of 64 sites at 500 eV, without the cores' correlation, at the one k-point (½, ½, 0).", "known_error": "It wasn't checked on this sort of defect, and was no nearer than r²SCAN to other guests' measured barriers. Other k-points moved its change by up to 0.05 eV in five hops in Si and Ge.", "barrier_eV": 0.74, "each_run_with_its_scf": ["10.6 minutes on 32 vCPUs, with 20 GiB", "11.3 minutes on 32 vCPUs, with 20 GiB"]}, {"method": "CCSD(T) embedded in RPA+", "program": "dft", "how": "The value in RPA+ on HSE06's orbitals, plus the change when coupled cluster with singles, doubles and perturbative triples replaces it for 66 electrons on and around 1 Cu and 6 F, in the same cell and at the same k-point. It keeps about 8 to 11 virtual natural orbitals for each occupied one, with an MP2 correction for more. The rest of the crystal stays in RPA+.", "known_error": "It wasn't checked on this sort of defect, and was no nearer than r²SCAN to other guests' measured barriers. A larger region or more virtual orbitals moved it by up to 0.03 eV in five simple closed-shell hops.", "barrier_eV": 0.76, "each_run_with_its_scf_and_rpa": ["35.5 minutes on 32 vCPUs, with 42 GiB", "33.7 minutes on 32 vCPUs, with 42 GiB"]}], "warnings_in_those_runs": {"correlation_precision": "With these settings, the correlated method runs partly below double precision."}, "structures": {"about": "r²SCAN's places in the smaller cell, in Å, of the atoms near the change, at the minimum and then at the saddle, where like atoms are paired by nearness. The saddle needn't lie beside the minimum, so the arrows needn't show a single hop, and an atom's periodic image may be nearer to the guest than the place that is shown. A star marks CCSD(T)'s region.", "unit_cell_ang": [[6.374, 0.0, 0.0], [0.0, 6.862, 0.0], [0.0, 0.0, 4.377]], "supercell_ang": [[6.374, 6.862, 0.0], [-6.374, 6.862, 0.0], [-6.374, 0.0, 8.754]], "atoms": ["Cu* 0.00 0.00 0.00 → 1.07 1.69 0.20", "F* -0.25 1.86 0.50 → -0.63 1.69 0.88", "F* 0.20 -1.87 -0.50 → 0.14 -1.73 -0.38", "F* 2.11 2.96 -0.56 → 2.21 3.01 -0.70", "F* 2.12 0.40 -0.55 → 2.21 0.38 -0.70", "F* 1.08 -0.50 1.75 → 1.01 -0.35 1.62", "F* -1.11 0.45 -1.76 → -0.90 0.46 -1.65", "F -2.15 -0.45 0.53 → -2.15 -0.44 0.51", "F 3.00 1.69 1.81 → 2.88 1.69 1.74", "F 1.07 3.85 1.67 → 1.01 3.74 1.62", "Y 0.83 1.76 2.56 → 0.70 1.69 2.79", "Y 0.90 1.76 -2.12 → 0.94 1.69 -2.43", "Y -0.93 -1.80 2.09 → -0.86 -1.72 1.90", "F -1.05 0.41 2.71 → -1.11 0.33 2.87", "F 1.02 -0.45 -2.72 → 1.06 -0.51 -2.77", "F -1.02 2.96 -1.69 → -0.90 2.92 -1.65", "Y 2.40 -1.79 0.32 → 2.35 -1.76 0.28", "Y -2.43 1.75 -0.34 → -2.40 1.69 -0.37", "Y 4.01 1.70 -0.25 → 4.09 1.69 -0.27", "Y -0.86 -1.80 -2.58 → -0.85 -1.74 -2.45"]}, "run_times": ["r²SCAN single point, in the DFT code, 2 runs (65 atoms): 8 to 9 s each on 16 vCPUs (AMD EPYC).", "HSE06 single point, in the DFT code, 2 runs (65 atoms): 32 to 33 s each on 16 vCPUs (AMD EPYC).", "RPA+ single point on r²SCAN's orbitals, in the DFT code, 2 runs (65 atoms): 514 to 538 s each on 32 vCPUs (AMD EPYC).", "RPA+ single point on HSE06's orbitals, in the DFT code, 2 runs (65 atoms): 637 to 681 s each on 32 vCPUs (AMD EPYC).", "CCSD(T) within RPA+ single point on HSE06's orbitals, in the DFT code, 2 runs (65 atoms): 2,022 to 2,133 s each on 32 vCPUs (AMD EPYC)."]}